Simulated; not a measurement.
{"formula": "W2C", "space_group": "Pbcn", "property": "a calculation that gave no result", "of": {"calculation": "a search for hops corrected by DFT", "settings": {"ion": "W", "by": "interstitial", "directions": 1}}, "method": {"name": "a search for hops corrected by DFT, for the crystal as relaxed in r²SCAN", "program": "UPET 0.3.1, and the DFT code"}, "caution": "Some of these results are doubtful; see the notes after them.", "structure": {"cell": {"a": 4.716, "b": 6.079, "c": 5.207}, "sites": [["W", "8d", 0.244, 0.1232, 0.0811], ["C", "4c", 0, 0.3788, 0.25]], "relaxed_in": "r²SCAN", "starting_structure": "a calculated one from the Materials Project"}, "ground_state": {"method": "r²SCAN", "program": "dft", "energy_above_hull_meV_per_atom": 110, "magnetic_order": "none"}, "notes_on_the_results": {"notes": ["No barrier is given for interstitial W, since one candidate hop's saddle wasn't reached or wasn't sought, and the learned potential's rough energy halfway along it leaves open that this hop gives a lower path. The search ran in the learned potential PET-MAD, in a supercell of 48 atoms that repeats every 9.3 Å, with the crystal's lattice held. The interstitial is neutral, since the crystal is a metal. As the potential relaxes it in this supercell, without DFT, the interstitial can rest in several forms. Form A is at (0.01, 0.21, 0.69), with 4 C at 2.24 to 2.41 Å and 6 W at 2.38 to 2.68 Å. Form B, which is 0.35 eV higher, is a pair of W atoms 2.36 Å apart that share one W site. Form C, which is 0.56 eV higher, is a pair of W atoms 2.38 Å apart that share one W site. In r²SCAN, form A is the lowest, and form B is 0.64 eV higher. Energies are counted from the interstitial's lowest form, and the potential's values, in the same supercell, are in brackets. Those, and the lengths of the hops, come from structures that the potential relaxed and DFT didn't. The interstitial's hops calculated in r²SCAN are one from form A to form B, of 1.41 Å, with its saddle at 0.67 eV (0.59); one from form A to form B, in which 2 atoms move together, by 1.27 and 0.96 Å, at 0.85 eV (0.56); one from form A to form B, in which 3 atoms move together, by 1.94, 1.92 and 0.96 Å, at 0.92 eV (0.62); one from form A to form B, in which 2 atoms move together, by 2.18 and 0.96 Å, at 0.92 eV (0.63). The potential's own energies, on structures that it relaxed and DFT didn't, give 0.59 eV in this supercell. Taken as they stand, DFT's give a path in the ab plane at 0.85 eV. That figure fails a check, so it may be far off, and doesn't count as a value. As the potential relaxes it, form A has equivalent places 0.7 Å apart, which the search counts as one. No saddle was sought for the step between them, so if the path needs that step, the barrier may be higher. In the supercell the potential has 0.59 eV for the saddle that limits its own easiest path, and on the same structures, with no atom moved, a second potential, PET-OMat, has 0.72 eV.", "In hindsight, the atoms don't move in step in the hop whose moves are 1.94, 1.92 and 0.96 Å, though they're said to move together. At the top of its path, at least one of them has under a third of the fastest one's pace, for the length of its move."]}, "run_times": {"this_calculation": ["The learned potential PET-MAD, relaxations and nudged elastic bands for an interstitial's hops (49 atoms, at least 10 paths, minima and saddles relaxed again with 289 atoms): 26 min on 16 vCPUs (AMD EPYC).", "The learned potential PET-MAD, finite-difference Hessian to precondition DFT's steps, 6 runs (49 atoms): 33 to 46 s each on 4 vCPUs (AMD EPYC), summing to 4.3 min.", "r²SCAN single point, 24 runs (49 atoms, 96 k-points): 74 s to 1.8 min each on 16 vCPUs (AMD EPYC), summing to 35 min.", "Together these used 16 vCPU-hours."]}}